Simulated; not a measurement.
{"material": "amorphous SiO₂/largely crystalline HfO₂ with an oxide layer of 75% Ba and 25% Yb", "family": "dipole layers between amorphous silica and largely crystalline hafnia", "design": {"dopant": "Yb", "codopant": "Ba", "share": 75}, "added_cations_1e14_per_cm2": {"Ba": 5.44, "Yb": 1.81}, "method": "Learned potentials made this structure. NEP89 quenched the two films, and PET-MAD relaxed them, and then, with every mass set to 25 u, melted the middle of the stack at 5000 K, held it at 3200 K for 4.5 ps, cooled it to 1400 K in 9 ps and then to 100 K, and relaxed it. r²SCAN in VASP at 420 eV (PAW, Γ point, dipole correction) then relaxed it for up to 12 steps, towards 0.12 eV/Å. Atoms tagged 0 stayed where the potentials put them, and those tagged 2 moved as one body. A threshold shift is the vacuum step of a blank, which is the same stack with a layer of HfO₂, less this stack's. The learned potential is poor for open 4f shells, so it melted Lu in place of Yb, and only the DFT relaxation tells the two apart. There Yb is trivalent, with its 4f electrons held in the core, so their levels are left out of the gap. Our DFT code has no PAW file of Eu, Gd or Yb with 4f in the core, so VASP calculated these cells. The undoped ones are our DFT code's.", "check_against_measurements": "This method missed its check: for six elements, differences between mean shifts were 0.32 V off, where 0.25 was allowed and predicting no change gives 0.44. That supports a large change's direction, and not its size. The other quantities are unchecked. No measured shift was compared for Ba. No measured shift was compared for Yb.", "limits": "There is no silicon channel, gate metal or fixed charge, and the layer was put at the interface by hand. The potentials have no explicit long-range electrostatics. PET-MAD's energies favour large dipoles more than r²SCAN's do, so it probably exaggerates differences between layers. The slab's free faces can set its gap. The melt's height is fixed by an assumed volume for each oxide, which the added thickness mostly repeats.", "note": "This is one small glass. Its step scatters from glass to glass by 0.6 to 1.2 V, depending on the layer, so only the mean of many is a prediction. A state's shares are of its weight inside VASP's PAW spheres, and another division would give other shares.", "zero_of_the_shifts": "The blank only adds HfO₂ to HfO₂, which should shift nothing, yet its vacuum step lies 0.26 ± 0.05 V from that of the stack with no layer, for an unknown cause. So the zero of these shifts is unsure by about that much, and those from the blank were mostly more negative than the measured ones.", "threshold_shift_of_all_cells_V": {"mean": -1.179, "standard_error": 0.086, "cells": 127, "mean_from_the_stack_with_no_layer": -0.911}, "r2SCAN": {"vacuum_step_hafnia_less_silica_eV": -0.811, "slab_gap_eV": 4.267, "highest_filled_state_shares": {"O": 0.86, "Si": 0.0, "Hf": 0.03, "Ba": 0.04, "Yb": 0.07}, "lowest_empty_state_shares": {"O": 0.19, "Si": 0.0, "Hf": 0.81, "Ba": 0.0, "Yb": 0.0}, "threshold_shift_V": -0.966, "largest_force_left_eV_per_angstrom": 0.096, "dopants": {"Ba": {"effective_coordination_number": 5.72, "oxygen_bond_angstrom": 2.748, "share_of_its_oxygens_on_Si": 0.53, "share_of_its_oxygens_on_Hf": 0.53}, "Yb": {"effective_coordination_number": 5.58, "oxygen_bond_angstrom": 2.209, "share_of_its_oxygens_on_Si": 0.78, "share_of_its_oxygens_on_Hf": 0.11}}, "Si_O_Si_bridges": 42, "oxygens_on_one_Si": 12, "O_O_bonds": 0}, "structure_from_the_learned_potentials": {"cell_angstrom": [10.5, 10.5, 30.0], "elements": "O O Si O Si Si Si O O O O Si O O O O O O O Si O Si O Si O Si Si O O Si O Si O O O O O Si O O Si O Si Si O O Si O O O O Si Si O O O Si O Si O O O O O O O O Si O Si Si O O O O O Hf O O Hf Hf Hf O O Hf O O O O O Hf O O Hf Hf Hf Hf O O O O O Hf O Hf O O O Hf O O O O O O O Hf Hf Hf Hf Hf O Hf Hf O O O O O O Hf O O Hf O O O Hf O O Hf O O O Ba Ba O Ba O O Ba O Yb O O Ba Ba O O Yb O", "tags": "10101110010010010110101010010010010000111011101000000100111001110110001011212111111121122221121212111121122121122222111111212111111121111221111111111111111111111", "positions_angstrom": [[3.904, 0.955, 9.857], [4.858, 1.587, 7.663], [5.099, 7.167, 9.518], [4.294, 5.002, 6.741], [0.692, 3.788, 11.52], [3.697, 2.256, 15.412], [2.594, 8.691, 12.418], [9.667, 4.363, 6.146], [8.791, 8.791, 8.289], [9.537, 9.217, 16.452], [9.619, 6.216, 7.809], [8.195, 3.984, 6.766], [4.669, 6.37, 10.863], [8.882, 0.385, 5.194], [7.023, 5.058, 6.41], [10.075, 3.556, 10.337], [2.601, 3.229, 5.93], [3.017, 9.279, 10.956], [7.821, 2.256, 10.485], [2.325, 1.642, 6.03], [2.093, 9.868, 13.374], [7.65, 1.052, 6.04], [7.927, 4.63, 13.496], [9.894, 7.629, 8.545], [5.09, 0.142, 11.961], [5.708, 5.776, 6.998], [1.197, 8.036, 6.27], [6.655, 6.756, 12.429], [0.794, 8.129, 7.867], [0.125, 5.529, 6.715], [5.399, 8.792, 9.996], [8.999, 10.402, 8.295], [2.305, 1.253, 7.634], [4.621, 5.382, 13.41], [0.942, 1.291, 5.288], [7.701, 0.554, 7.592], [5.988, 5.991, 8.586], [3.509, 1.893, 8.54], [7.637, 10.287, 11.807], [6.457, 10.33, 14.358], [4.983, 6.612, 12.48], [0.524, 9.231, 5.417], [6.485, 0.391, 12.837], [4.418, 10.022, 10.595], [0.142, 3.651, 13.05], [8.339, 3.732, 8.363], [0.242, 6.724, 11.452], [3.242, 3.494, 8.55], [4.696, 9.592, 7.106], [5.389, 7.23, 6.336], [7.774, 2.646, 5.987], [4.857, 0.524, 6.405], [4.173, 8.086, 7.014], [7.859, 4.909, 10.829], [3.883, 7.493, 8.508], [3.593, 0.827, 5.421], [8.508, 3.654, 9.978], [3.969, 7.877, 12.942], [7.928, 5.686, 12.301], [1.544, 5.079, 7.375], [6.196, 0.616, 5.507], [9.706, 1.256, 12.185], [1.919, 2.761, 11.398], [10.194, 7.404, 10.105], [0.556, 6.672, 5.649], [9.31, 0.274, 9.806], [1.252, 7.73, 12.245], [10.387, 0.167, 5.774], [2.803, 8.039, 6.153], [2.924, 4.26, 7.145], [8.6, 0.93, 11.09], [10.269, 0.291, 7.385], [4.963, 2.781, 21.609], [8.449, 0.891, 22.055], [6.054, 4.462, 22.982], [7.364, 9.66, 20.301], [1.779, 6.208, 23.959], [2.619, 6.237, 22.113], [10.023, 4.277, 16.866], [1.748, 6.234, 20.012], [5.774, 0.34, 19.208], [7.744, 8.4, 16.985], [3.8, 1.08, 20.024], [8.478, 8.093, 22.034], [9.464, 0.96, 23.737], [6.964, 1.759, 20.272], [2.8, 2.518, 14.103], [6.052, 0.962, 22.989], [8.25, 2.71, 24.083], [3.108, 7.96, 23.92], [6.942, 6.214, 22.364], [5.333, 1.87, 17.913], [0.355, 7.69, 20.228], [1.779, 9.706, 23.962], [4.02, 7.976, 22.081], [6.942, 2.711, 22.364], [1.016, 2.888, 20.463], [8.248, 6.204, 24.079], [5.078, 6.147, 21.237], [4.599, 4.789, 18.323], [4.342, 9.559, 18.568], [3.146, 7.859, 20.203], [9.466, 4.46, 23.724], [9.456, 9.779, 19.015], [8.927, 0.899, 20.096], [3.104, 0.958, 23.91], [0.027, 2.702, 23.02], [6.115, 7.347, 17.774], [6.942, 9.712, 22.367], [8.36, 4.339, 22.022], [0.244, 4.807, 20.099], [8.247, 9.706, 24.09], [0.026, 6.208, 23.023], [0.026, 9.706, 23.032], [6.051, 7.962, 22.991], [0.739, 4.455, 24.796], [3.997, 4.473, 22.067], [4.095, 0.997, 22.14], [6.251, 1.196, 15.978], [9.291, 4.605, 18.571], [3.737, 3.022, 18.557], [10.397, 1.29, 14.647], [9.464, 7.96, 23.732], [0.447, 8.058, 17.436], [3.106, 4.462, 23.908], [7.532, 6.505, 20.394], [0.35, 1.036, 20.714], [2.657, 9.744, 22.026], [7.348, 4.745, 18.28], [1.176, 7.631, 15.691], [6.006, 5.944, 19.086], [5.042, 9.736, 21.403], [0.739, 0.96, 24.806], [8.943, 8.087, 20.034], [9.07, 7.123, 18.152], [7.567, 7.576, 15.322], [1.587, 6.426, 18.082], [1.778, 2.707, 23.957], [0.738, 7.954, 24.804], [9.47, 2.682, 19.242], [2.737, 9.762, 19.652], [1.812, 2.408, 18.784], [3.026, 3.106, 16.635], [2.453, 2.636, 22.073], [1.42, 4.998, 15.394], [3.71, 8.776, 16.098], [9.367, 6.553, 12.354], [0.004, 1.313, 17.051], [2.893, 4.34, 20.258], [1.09, 5.372, 11.28], [9.648, 8.957, 13.998], [6.838, 1.953, 12.947], [8.804, 2.592, 13.846], [4.023, 0.707, 15.768], [6.77, 10.231, 17.399], [4.525, 3.173, 12.125], [6.521, 5.063, 15.64], [1.673, 9.555, 17.996], [5.208, 2.82, 15.15], [1.273, 1.402, 13.11], [7.868, 2.228, 15.77]]}, "structure_after_r2SCAN": {"cell_angstrom": [10.5, 10.5, 30.0], "elements": "O O Si O Si Si Si O O O O Si O O O O O O O Si O Si O Si O Si Si O O Si O Si O O O O O Si O O Si O Si Si O O Si O O O O Si Si O O O Si O Si O O O O O O O O Si O Si Si O O O O O Hf O O Hf Hf Hf O O Hf O O O O O Hf O O Hf Hf Hf Hf O O O O O Hf O Hf O O O Hf O O O O O O O Hf Hf Hf Hf Hf O Hf Hf O O O O O O Hf O O Hf O O O Hf O O Hf O O O Ba Ba O Ba O O Ba O Yb O O Ba Ba O O Yb O", "tags": "10101110010010010110101010010010010000111011101000000100111001110110001011212111111121122221121212111121122121122222111111212111111121111221111111111111111111111", "positions_angstrom": [[3.899, 0.945, 9.836], [4.858, 1.587, 7.663], [5.101, 7.165, 9.519], [4.294, 5.002, 6.741], [0.697, 3.821, 11.485], [3.629, 2.273, 15.352], [2.587, 8.716, 12.38], [9.667, 4.363, 6.146], [8.791, 8.791, 8.289], [9.419, 9.196, 16.38], [9.619, 6.216, 7.809], [8.195, 3.984, 6.766], [4.666, 6.38, 10.864], [8.882, 0.385, 5.194], [7.023, 5.058, 6.41], [10.08, 3.597, 10.302], [2.601, 3.229, 5.93], [3.009, 9.272, 10.907], [7.816, 2.291, 10.49], [2.325, 1.642, 6.03], [2.104, 9.904, 13.335], [7.65, 1.052, 6.04], [7.908, 4.628, 13.442], [9.894, 7.629, 8.545], [5.065, 0.144, 11.936], [5.708, 5.776, 6.998], [1.197, 8.036, 6.27], [6.668, 6.793, 12.383], [0.794, 8.129, 7.867], [0.125, 5.529, 6.715], [5.409, 8.789, 9.98], [8.999, 10.402, 8.295], [2.305, 1.253, 7.634], [4.654, 5.437, 13.43], [0.942, 1.291, 5.288], [7.701, 0.554, 7.592], [5.988, 5.991, 8.586], [3.509, 1.893, 8.54], [7.605, 10.304, 11.777], [6.399, 10.31, 14.323], [4.998, 6.651, 12.474], [0.524, 9.231, 5.417], [6.449, 0.391, 12.815], [4.414, 10.019, 10.568], [0.114, 3.673, 12.998], [8.339, 3.732, 8.363], [0.247, 6.742, 11.445], [3.242, 3.494, 8.55], [4.696, 9.592, 7.106], [5.389, 7.23, 6.336], [7.774, 2.646, 5.987], [4.857, 0.524, 6.405], [4.173, 8.086, 7.014], [7.86, 4.955, 10.792], [3.883, 7.493, 8.508], [3.593, 0.827, 5.421], [8.508, 3.682, 9.974], [3.96, 7.907, 12.914], [7.927, 5.712, 12.274], [1.544, 5.079, 7.375], [6.196, 0.616, 5.507], [9.677, 1.265, 12.184], [1.911, 2.779, 11.359], [10.178, 7.418, 10.104], [0.556, 6.672, 5.649], [9.298, 0.298, 9.8], [1.244, 7.766, 12.219], [10.387, 0.167, 5.774], [2.803, 8.039, 6.153], [2.924, 4.26, 7.145], [8.576, 0.949, 11.082], [10.269, 0.291, 7.385], [4.77, 2.667, 21.457], [8.245, 0.762, 21.905], [5.865, 4.342, 22.809], [7.182, 9.566, 20.143], [1.59, 6.089, 23.786], [2.44, 6.121, 21.957], [9.814, 4.224, 16.751], [1.595, 6.115, 19.865], [5.637, 0.242, 19.074], [7.622, 8.36, 16.867], [3.673, 0.956, 19.882], [8.279, 7.987, 21.877], [9.275, 0.84, 23.564], [6.805, 1.672, 20.146], [2.769, 2.588, 14.028], [5.863, 0.842, 22.817], [8.061, 2.59, 23.911], [2.919, 7.84, 23.748], [6.753, 6.095, 22.191], [5.194, 1.795, 17.824], [0.185, 7.531, 20.122], [1.59, 9.586, 23.79], [3.847, 7.852, 21.935], [6.753, 2.591, 22.192], [0.824, 2.785, 20.354], [8.059, 6.084, 23.906], [4.902, 6.037, 21.094], [4.456, 4.687, 18.274], [4.236, 9.45, 18.41], [3.005, 7.722, 20.042], [9.277, 4.341, 23.551], [9.332, 9.669, 18.932], [8.761, 0.798, 19.966], [2.915, 0.838, 23.737], [-0.162, 2.582, 22.848], [6.012, 7.249, 17.595], [6.753, 9.592, 22.194], [8.17, 4.214, 21.852], [0.09, 4.704, 19.957], [8.058, 9.586, 23.917], [-0.163, 6.088, 22.85], [-0.163, 9.586, 22.859], [5.862, 7.842, 22.818], [0.55, 4.335, 24.624], [3.822, 4.363, 21.919], [3.92, 0.884, 21.99], [6.158, 1.187, 15.921], [9.119, 4.491, 18.477], [3.59, 2.918, 18.499], [10.413, 1.379, 14.619], [9.275, 7.84, 23.56], [0.303, 7.988, 17.319], [2.917, 4.342, 23.736], [7.359, 6.413, 20.25], [0.132, 0.958, 20.629], [2.486, 9.619, 21.86], [7.187, 4.678, 18.191], [1.018, 7.608, 15.565], [5.842, 5.887, 18.951], [4.858, 9.611, 21.249], [0.55, 0.84, 24.633], [8.799, 7.981, 19.904], [8.925, 7.076, 18.011], [7.534, 7.555, 15.192], [1.396, 6.325, 17.942], [1.589, 2.587, 23.784], [0.549, 7.835, 24.631], [9.316, 2.579, 19.111], [2.656, 9.631, 19.514], [1.678, 2.267, 18.722], [2.9, 3.04, 16.594], [2.272, 2.518, 21.916], [1.29, 4.941, 15.384], [3.55, 8.783, 15.917], [9.373, 6.559, 12.345], [-0.084, 1.21, 17.003], [2.715, 4.234, 20.126], [1.109, 5.402, 11.255], [9.56, 8.934, 13.939], [6.808, 1.953, 12.944], [8.784, 2.609, 13.836], [3.953, 0.709, 15.625], [6.665, 10.194, 17.301], [4.536, 3.221, 12.155], [6.517, 5.048, 15.588], [1.558, 9.442, 17.893], [5.142, 2.851, 15.139], [1.254, 1.434, 13.069], [7.795, 2.168, 15.713]]}, "run_times": ["melt and quench of 2 cells with the learned potential PET-MAD, 64 runs (161 atoms): 2,278 to 5,481 s each on 4 vCPUs (AMD EPYC, Intel Xeon).", "r²SCAN relaxation in VASP, 127 runs (161 atoms): 1,347 to 9,140 s each on 16 vCPUs (AMD EPYC, Intel Xeon).", "HSE06 single point in VASP, 4 runs (161 atoms): 1,898 to 2,344 s each on 16 vCPUs (AMD EPYC)."]}